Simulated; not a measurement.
{"formula": "B3S3Br3", "space_group": "P2_1/c", "property": "relaxed structure and formation energy", "method": {"name": "r²SCAN+rVV10", "program": "dft", "known_error": "On crystals of molecules or chains in our tests, it missed measured formation enthalpies by 0.07 eV per atom and volumes by 3% on average. Its competing phases and elements may have used any of our builds. Put on one zero, their energies agreed within 0.13 meV per atom in nine of ten, but about one magnetic run in fifty ended in another state."}, "notes": ["A learned potential took the relaxation's first steps, and DFT finished it. No distortion of lower symmetry was looked for, except any that an order of spins or orbitals brings, so the crystal may be unstable against one.", "The hull is built from a list of measured and predicted phases of these elements, in the same method. Most of those were relaxed by a learned potential and then loosely by DFT, which in a few left the potential's cell as it was.", "The cohesive energy is relative to free atoms, and not to free molecules.", "A label such as B1 counts that element's sites, in the structure's order.", "In a crystal of molecules, the gap in r²SCAN+rVV10 was typically 35 to 45% narrower than by G₀W₀ in our tests."], "values": {"formation_energy_eV_per_atom": -0.549, "energy_above_hull_meV_per_atom": 0, "cohesive_energy_eV_per_atom": 4.17, "band_gap_eV": 3.63, "gap_is_direct": false, "least_direct_gap_eV": 3.71, "density_g_per_cm3": 2.76, "volume_Å3_per_atom": 24.58, "magnetic_order": "none", "dimensions_of_bonding": 0, "is_polar": false, "nearest_neighbours_Å": {"B–S": 1.8, "B–Br": 1.92}, "neighbours": {"B1, B2 and B3": "2 S at 1.80 Å and 1 Br at 1.92 Å", "S1, S2 and S3": "2 B at 1.80 Å (109° apart)", "Br1, Br2 and Br3": "1 B at 1.92 Å"}, "lowest_mixture_of_other_formulas": [{"formula": "B2S3", "space_group": "P2_1/c", "share_of_atoms": 0.556, "formation_energy_eV_per_atom": -0.479, "structure_is_from": "Alexandria"}, {"formula": "BBr3", "space_group": "P6_3/m", "share_of_atoms": 0.444, "formation_energy_eV_per_atom": -0.555, "structure_is_from": "the Materials Project"}], "energy_above_that_mixture_meV_per_atom": -36}, "measured": ["Measured at an unlisted temperature: a = 14.060 Å, b = 4.140 Å, c = 17.880 Å and β = 115.50° (Zeitschrift für Naturforschung B 29, 596, 1974; COD 7209445). The relaxed volume is 5.8% smaller. In the measured cell, the relaxed fractional coordinates put every atom within 0.22 Å of its measured place. One B atom's nearest Br in the measured crystal lies at 1.87 Å, and in the relaxed one those two lie 1.92 Å apart. Either the calculation or the measurement may be at fault, since published coordinates are often much less sure than the cell.", "Measured: volume 26.09 Å³/atom (diffraction)."], "structure": {"cell": {"a": 13.724, "b": 4.012, "c": 17.821, "beta": 115.58}, "sites": [["B", "4e", 0.1215, 0.2098, 0.1664], ["B", "4e", 0.2612, 0.0294, 0.5941], ["B", "4e", 0.3345, 0.0218, 0.7746], ["S", "4e", 0.132, 0.2157, 0.5707], ["S", "4e", 0.2155, 0.2171, 0.7731], ["S", "4e", 0.3704, 0.588, 0.1919], ["Br", "4e", 0.012, 0.508, 0.3477], ["Br", "4e", 0.2869, 0.5596, -0.0017], ["Br", "4e", 0.4429, 0.5834, 0.3841]], "relaxed_in": "r²SCAN+rVV10", "before_relaxation": {"source": "a measured one from the Crystallography Open Database", "space_group": "P2_1/c", "cell": {"a": 14.06, "b": 4.14, "c": 17.88, "beta": 115.5}, "sites": [["B", "4e", 0.1208, 0.2439, 0.1693], ["B", "4e", 0.2665, 0.012, 0.5972], ["B", "4e", 0.3294, 0.0123, 0.7751], ["S", "4e", 0.1339, 0.1951, 0.57], ["S", "4e", 0.2137, 0.1892, 0.7718], ["S", "4e", 0.3698, 0.5802, 0.1926], ["Br", "4e", 0.0089, 0.557, 0.3494], ["Br", "4e", 0.2885, 0.5544, 0], ["Br", "4e", 0.4374, 0.5757, 0.3823]]}}, "notes_on_the_results": {"notes": ["Its volume ends 6% smaller than in the measured structure from which it began. The calculation leaves out thermal and zero-point expansion.", "Through its 2 S and 1 Br, each B shares corners with 2 B (B–S–B 109°).", "The strongest bonds, judged by their lengths, form separate B₃S₃Br₃ groups, and the shortest contact between those is B–S at 3.61 Å.", "The formation energy is relative to α-rhombohedral B, orthorhombic S₈ and solid Br₂.", "The relaxed crystal is itself among the listed phases, one from the Materials Project, and the Materials Project or the COD lists a sample in its space group.", "No moments survive from a start with parallel spins.", "The band gap is indirect, from the zone-boundary point k = (0.5, 0, 0) to the zone-boundary point k = (0, 0.5, 0.5). The least direct gap lies at the zone-boundary point k = (0.5, 0, 0). Here k is in the reciprocal axes of the conventional cell."]}, "run_times": {"relaxation_and_ground_state": ["The learned potential PET-MAD, first guess at the structure, which DFT may not use (36 atoms): 19 s on 4 vCPUs (AMD EPYC).", "r²SCAN+rVV10 single point (36 atoms, 12 k-points, spin-polarised): 14 s on 16 vCPUs (AMD EPYC).", "r²SCAN+rVV10 relaxation, 3 runs (36 atoms): from 11 s (18 k-points, 2 steps) to 18 s (56 k-points, 2 steps) on 16 vCPUs (AMD EPYC), summing to 43 s.", "r²SCAN+rVV10 single point with band energies, 3 runs (36 atoms, 18 k-points): from 13 s (bands at 22 k-points) to 23 s (bands at 43 k-points) on 16 vCPUs (AMD EPYC), summing to 53 s.", "Together these used 31 vCPU-minutes."]}}